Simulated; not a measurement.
{"formula": "C12H18O2S", "space_group": "C2", "property": "electric field gradients and quadrupole couplings", "method": {"name": "r²SCAN+rVV10", "program": "dft", "known_error": "In our tests on 74 crystals, 83 quadrupole couplings of various elements lay typically 10% from the measured ones, and within 25% four times in five, though small ones can be far off."}, "notes": ["The gradients are for atoms at rest. Vzz is the tensor's principal value of largest size. A coupling is the size of eQVzz/h, for the isotope's tabulated quadrupole moment Q (Stone, IAEA, INDC(NDS)-0833, 2021). A site's number counts its element's sites in the structure's order.", "Our tests had no ²H. Where water or a CH₃, NH₃ or NH₄ group turns, a measured coupling is an average, and can be far smaller.", "The remaining notes are on the crystal's structure and ground state.", "In a crystal of molecules, the gap in r²SCAN+rVV10 was typically 35 to 45% narrower than by G₀W₀ in our tests."], "caution": "Some of these results are doubtful; see the notes after them.", "values": {"sites": {"C1": {"Vzz_1e21_V_per_m2": -0.54, "asymmetry": 0.93}, "C2": {"Vzz_1e21_V_per_m2": 0.59, "asymmetry": 0.62}, "C3": {"Vzz_1e21_V_per_m2": 0.27, "asymmetry": 0.95}, "C4": {"Vzz_1e21_V_per_m2": 0.66, "asymmetry": 0.74}, "C5": {"Vzz_1e21_V_per_m2": 3.06, "asymmetry": 0.33}, "C6": {"Vzz_1e21_V_per_m2": 3.37, "asymmetry": 0.25}, "C7": {"Vzz_1e21_V_per_m2": 2.77, "asymmetry": 0.13}, "C8": {"Vzz_1e21_V_per_m2": 2.82, "asymmetry": 0.02}, "C9": {"Vzz_1e21_V_per_m2": 3.31, "asymmetry": 0.2}, "C10": {"Vzz_1e21_V_per_m2": 2.19, "asymmetry": 0.33}, "C11": {"Vzz_1e21_V_per_m2": 3.25, "asymmetry": 0.12}, "C12": {"Vzz_1e21_V_per_m2": -2.18, "asymmetry": 0.19}, "H1": {"Vzz_1e21_V_per_m2": 2.85, "asymmetry": 0.03, "isotope": "2H", "quadrupole_coupling_size_MHz": 0.197, "highest_NQR_line_MHz": 0.149}, "H2": {"Vzz_1e21_V_per_m2": 2.77, "asymmetry": 0.03, "isotope": "2H", "quadrupole_coupling_size_MHz": 0.192, "highest_NQR_line_MHz": 0.145}, "H3": {"Vzz_1e21_V_per_m2": 2.81, "asymmetry": 0.03, "isotope": "2H", "quadrupole_coupling_size_MHz": 0.194, "highest_NQR_line_MHz": 0.147}, "H4": {"Vzz_1e21_V_per_m2": 2.79, "asymmetry": 0.03, "isotope": "2H", "quadrupole_coupling_size_MHz": 0.193, "highest_NQR_line_MHz": 0.146}, "H5": {"Vzz_1e21_V_per_m2": 2.87, "asymmetry": 0.02, "isotope": "2H", "quadrupole_coupling_size_MHz": 0.199, "highest_NQR_line_MHz": 0.15}, "H6": {"Vzz_1e21_V_per_m2": 2.79, "asymmetry": 0.03, "isotope": "2H", "quadrupole_coupling_size_MHz": 0.193, "highest_NQR_line_MHz": 0.146}, "H7": {"Vzz_1e21_V_per_m2": 2.74, "asymmetry": 0.03, "isotope": "2H", "quadrupole_coupling_size_MHz": 0.189, "highest_NQR_line_MHz": 0.144}, "H8": {"Vzz_1e21_V_per_m2": 2.67, "asymmetry": 0.02, "isotope": "2H", "quadrupole_coupling_size_MHz": 0.184, "highest_NQR_line_MHz": 0.139}, "H9": {"Vzz_1e21_V_per_m2": 2.82, "asymmetry": 0.05, "isotope": "2H", "quadrupole_coupling_size_MHz": 0.195, "highest_NQR_line_MHz": 0.149}, "H10": {"Vzz_1e21_V_per_m2": 2.58, "asymmetry": 0.04, "isotope": "2H", "quadrupole_coupling_size_MHz": 0.178, "highest_NQR_line_MHz": 0.136}, "H11": {"Vzz_1e21_V_per_m2": 2.86, "asymmetry": 0.07, "isotope": "2H", "quadrupole_coupling_size_MHz": 0.198, "highest_NQR_line_MHz": 0.152}, "H12": {"Vzz_1e21_V_per_m2": 2.83, "asymmetry": 0.03, "isotope": "2H", "quadrupole_coupling_size_MHz": 0.196, "highest_NQR_line_MHz": 0.148}, "H13": {"Vzz_1e21_V_per_m2": 2.69, "asymmetry": 0.04, "isotope": "2H", "quadrupole_coupling_size_MHz": 0.186, "highest_NQR_line_MHz": 0.141}, "H14": {"Vzz_1e21_V_per_m2": 3.25, "asymmetry": 0.19, "isotope": "2H", "quadrupole_coupling_size_MHz": 0.225, "highest_NQR_line_MHz": 0.179}, "H15": {"Vzz_1e21_V_per_m2": 2.77, "asymmetry": 0.07, "isotope": "2H", "quadrupole_coupling_size_MHz": 0.191, "highest_NQR_line_MHz": 0.147}, "H16": {"Vzz_1e21_V_per_m2": 2.67, "asymmetry": 0.08, "isotope": "2H", "quadrupole_coupling_size_MHz": 0.185, "highest_NQR_line_MHz": 0.142}, "H17": {"Vzz_1e21_V_per_m2": 2.61, "asymmetry": 0.04, "isotope": "2H", "quadrupole_coupling_size_MHz": 0.18, "highest_NQR_line_MHz": 0.137}, "H18": {"Vzz_1e21_V_per_m2": 2.82, "asymmetry": 0.06, "isotope": "2H", "quadrupole_coupling_size_MHz": 0.195, "highest_NQR_line_MHz": 0.149}, "O1": {"Vzz_1e21_V_per_m2": 16.2, "asymmetry": 1.0, "isotope": "17O", "quadrupole_coupling_size_MHz": 10.0, "highest_NQR_line_MHz": 2.66}, "O2": {"Vzz_1e21_V_per_m2": 16.8, "asymmetry": 0.25, "Vzz_axis": "towards a neighbouring S", "isotope": "17O", "quadrupole_coupling_size_MHz": 10.4, "highest_NQR_line_MHz": 3.09}, "S": {"Vzz_1e21_V_per_m2": -19.7, "asymmetry": 0.3, "isotope": "33S", "quadrupole_coupling_size_MHz": 33.1, "highest_NQR_line_MHz": 16.8}}}, "structure": {"cell": {"a": 22.998, "b": 5.913, "c": 9.489, "beta": 114.83}, "sites": [["C", "4c", 0.0082, 0, 0.2771], ["C", "4c", 0.0265, 0.5947, 0.2376], ["C", "4c", 0.0583, 0.8131, 0.3193], ["C", "4c", 0.1068, 0.3847, 0.628], ["C", "4c", 0.1139, 0.8788, 0.2777], ["C", "4c", 0.1377, 0.4745, 0.7905], ["C", "4c", 0.1377, 0.3453, 0.914], ["C", "4c", 0.1663, 0.6881, 0.822], ["C", "4c", 0.1649, 0.4251, 0.0653], ["C", "4c", 0.169, 0.7112, 0.3504], ["C", "4c", 0.1934, 0.7714, 0.973], ["C", "4c", 0.1921, 0.6403, 0.0934], ["H", "4c", -0.01, 0.541, 0.2754], ["H", "4c", 0.0088, 0.0457, 0.8457], ["H", "4c", 0.002, 0.6231, 0.1123], ["H", "4c", 0.033, 0.9412, 0.7039], ["H", "4c", 0.027, 0.1522, 0.3454], ["H", "4c", 0.0574, 0.4457, 0.5687], ["H", "4c", 0.0599, 0.4546, 0.2575], ["H", "4c", 0.0785, 0.7878, 0.4457], ["H", "4c", 0.1054, 0.2004, 0.6267], ["H", "4c", 0.0958, 0.8741, 0.1504], ["H", "4c", 0.1162, 0.1784, 0.8906], ["H", "4c", 0.1321, 0.4394, 0.5593], ["H", "4c", 0.1539, 0.5348, 0.3281], ["H", "4c", 0.1647, 0.1025, 0.4335], ["H", "4c", 0.169, 0.7894, 0.7295], ["H", "4c", 0.1654, 0.3195, 0.1595], ["H", "4c", 0.1934, 0.7394, 0.4758], ["H", "4c", 0.2165, 0.9358, -0.0023], ["O", "4c", 0.1358, 0.1034, 0.3222], ["O", "4c", 0.2194, 0.0648, 0.6241], ["S", "4c", 0.2324, 0.7456, 0.2865]], "relaxed_in": "r²SCAN+rVV10", "starting_structure": "a measured one from the Crystallography Open Database"}, "ground_state": {"method": "r²SCAN+rVV10", "program": "dft", "energy_above_hull_meV_per_atom": 137, "magnetic_order": "none"}, "notes_on_the_results": {"notes": ["By Löwdin's projections, O1's p orbital along the axis of Vzz holds 1.32 electrons, and the two across it 1.80 each on average; O2's p orbital along the axis of Vzz holds 1.36 electrons, and the two across it 1.81 each on average. These counts move charge from anions to cations, so they compare only between sites with like neighbours, and to about 0.03 electron. In our tests such counts followed large changes of a gradient, but not always those of about 10%.", "Where the asymmetry is near 1, Vzz's sign and axis say little.", "The remaining notes are on the crystal's structure and ground state.", "Its volume ends 6% smaller than in the measured structure from which it began. The calculation leaves out thermal and zero-point expansion."]}, "run_times": {"this_property": ["r²SCAN+rVV10 single point with electric field gradients (66 atoms, 64 k-points): 35 s on 16 vCPUs (Intel Xeon).", "r²SCAN+rVV10 single point (66 atoms, 64 k-points): 51 s on 16 vCPUs (Intel Xeon).", "Together these used 23 vCPU-minutes."]}}